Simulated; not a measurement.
{"formula": "Ba2AgSb", "space_group": "Fm-3m", "property": "point defect", "of": {"defect": "C on Sb's site"}, "method": {"name": "HSE06 supercell at one k-point, with the atoms held where r²SCAN+rVV10 left them after a search in PBEsol, and corrected for its size", "program": "VASP 6.6.1, with our DFT code for the band gap and the permittivities, and pydefect 0.10.1 for the correction"}, "notes": ["Charges from +1 to −1 were calculated, in a supercell of 48 atoms whose images lie 11.7 Å apart. There, at one mean-value k-point, away from Γ, VASP relaxed eleven defect structures with PBEsol, and then, with r²SCAN+rVV10, the best at each charge that the defect held. A relaxation stops, often at its first step in the second functional, once it is predicted to gain under 4 meV more in the first or 8 meV in the second, and that gain is counted. One that runs out of steps may have up to 50 meV left. The size correction (after Kumagai and Oba) uses a static permittivity of 34."], "caution": "Some of these results are doubtful; see the notes after them.", "values": {"host_band_gap_eV": 0.48, "stable_charges": [0, -1], "transition_levels": [{"charges": "0/-1", "above_valence_band_eV": null, "below_conduction_band_eV": null}]}, "structure": {"cell": {"a": 8.259}, "sites": [["Ba", "8c", 0.25, 0.25, 0.25], ["Ag", "4a", 0, 0, 0], ["Sb", "4b", 0.5, 0.5, 0.5]], "relaxed_in": "r²SCAN+rVV10", "starting_structure": "a calculated one from the Alexandria database"}, "ground_state": {"method": "r²SCAN+rVV10", "program": "our DFT code", "energy_above_hull_meV_per_atom": 48, "magnetic_order": "none"}, "notes_on_the_results": {"notes": ["VASP then ran HSE06 on two of the defect's structures and on the perfect cell, with the atoms held. Those are the states that were stable in r²SCAN or might become so, and the hybrid hasn't tested any other charge. The valence-band top is the perfect cell's highest level, moved by r²SCAN's step from its k-point to the true top, and the gap of 0.5 eV is HSE06's by our DFT code. These values leave out spin–orbit coupling, which hardly changes the ground state's gap.", "A carrier that is widely spread in r²SCAN isn't shown to be localised in the hybrid. In so small a cell its exchange with itself and the size correction then make its level too deep, so that isn't settled. In our tests such acceptors came out 0.15 to 0.35 eV deeper than measured.", "As the Fermi level rises through the gap, the defect's charge goes from 0 to −1. (0/−1) isn't settled, and came out 0.27 eV above the valence-band top and 0.21 eV below the conduction-band bottom. No positive state was found to be stable in the gap.", "Counting from the valence-band top, the study from r²SCAN+rVV10's energies, in the same gap, has (0/−1) at 0.19 eV.", "At a charge of −1, it has 1 Ag at 2.14 Å, 1 Sb at 2.24 Å and 2 Ba at 2.77 Å, where Sb had 8 Ba at 3.58 Å and 6 Ag at 4.13 Å (of which 6 Ba are now 5.00 to 6.48 Å away and 5 Ag are now 4.54 to 6.18 Å away), and lies 4.5 Å off the site. At a charge of 0, with one unpaired electron and 35% of the atoms' spin on one C, one Ag and one Sb, it has 1 Ag at 2.12 Å, 1 Sb at 2.22 Å and 2 Ba at 2.74 to 2.81 Å, where Sb had 8 Ba at 3.58 Å and 6 Ag at 4.13 Å (of which 6 Ba are now 5.01 to 6.46 Å away and 5 Ag are now 4.54 to 6.18 Å away), and lies 4.5 Å off the site.", "At a charge of −1 and 0 it has moved so far that it is really an interstitial beside a vacancy. Only the nearest neighbours are listed, so longer bonds may be left out.", "The remaining notes are on the crystal's structure and ground state.", "In r²SCAN+rVV10, a gap as narrow as this crystal's is often half the real one, or less."], "on_the_method": {"known_error": "Only two deep acceptors' levels were checked, which were 0.06 and 0.13 eV deeper than measured."}}, "run_times": {"this_property": ["Our DFT code, r²SCAN single point, 2 runs (4 atoms): 5 s (4×4×4 k-mesh) and 6 s (7×7×7 k-mesh) on 4 vCPUs (AMD EPYC).", "Our DFT code, r²SCAN single point with band energies, 4 runs (4 atoms, 6×6×6 k-mesh): from 5 s (bands at 7 k-points) to 8 s (bands at 49 k-points) on 4 vCPUs (AMD EPYC), summing to 26 s.", "Our DFT code, HSE06 single point with band energies (4 atoms, 5×5×5 k-mesh, bands at 5 k-points): 57 s on 16 vCPUs (AMD EPYC).", "Our DFT code, r²SCAN single point with band energies (4 atoms, 5×5×5 k-mesh, bands at 4 k-points): 5 s on 4 vCPUs (Intel Xeon).", "Our DFT code, r²SCAN DFPT Γ-point phonons, permittivity and Born charges with their ground state (4 atoms, 6×6×6 k-mesh, 9×9×9 k-mesh for the density and further k-points of its own for the field's response): 98 s on 4 vCPUs (Intel Xeon).", "pydefect, finite-size charge corrections, 12 runs: 2 to 4 s each on 4 vCPUs, summing to 26 s.", "Its runs, timed or not, include those on the perfect crystal, and the semilocal search for the defect's structures."]}}